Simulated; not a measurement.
{"formula": "Fe3N", "space_group": "C222_1", "property": "optical response and colour of a metal", "method": {"name": "r²SCAN", "program": "dft", "known_error": "In our tests on 21 metals, its reflectance near 633 nm missed the measured one by 4 percentage points in the median, but by 19 to 28 in copper, TiN and AuAl₂, and in an earlier test by 38 in VN."}, "notes": ["The spectrum is that of independent particles, without local fields or spin–orbit coupling. The free electrons' damping isn't calculated, but taken as 0.1 eV. The transitions between bands are smeared by 0.1 eV, and their lifetimes, which would smooth peaks and dips, are left out.", "A reflectance is a flat surface's at normal incidence, and the colour is that of its mirror reflection in daylight. They and ε are means over polarisations. The film is free-standing and has that mean ε, and the sunlight is AM1.5G. The sphere is far smaller than the wavelength, and a value for a range is a mean over photon energy.", "These are the figures of the magnetic order that is given, and can change much with that order. The plasma energy and colour can be far off if the moments are false.", "The lowest plasmon is taken as the first energy at which ε₁ rises through zero with an ε₂ under 2, or under 5 if that zero is sharp. The strongest peak of energy loss can lie far higher. Over 8 eV ε₁ often grazes zero, so the plasmon can be many eV wide, and another zero could have counted. Its energy hasn't been tested against measurement.", "The remaining notes are on the crystal's structure and ground state.", "r²SCAN can give a metal moments that are too large, or that the real one lacks, and can choose the wrong order."], "caution": "The crystal's structure or ground state is in some doubt; see the notes after the results.", "values": {"unscreened_plasma_energy_of_free_electrons_eV": 2.42, "least_unscreened_plasma_energy_over_polarisations_eV": 2.25, "polarisation_of_plasmon_and_onset": "along b", "lowest_plasmon_eV": 12.72, "interband_onset_eV": null, "reflectance_percent": {"450 nm": 51, "550 nm": 56, "633 nm": 56, "650 nm": 56}, "permittivity_at_633_nm": {"ε1": 1.5, "ε2": 25}, "interband_ε2": {"0.5 eV": 52, "0.75 eV": 44, "1 eV": 34, "1.25 eV": 32, "1.5 eV": 29, "2 eV": 24, "3 eV": 15, "5 eV": 7.3}, "colour_CIELAB": {"L*": 79, "a*": -1, "b*": 4, "C*": 4}, "sunlight_absorbed_by_an_opaque_piece_percent": 44, "daylight_through_a_10_nm_film_percent": 21, "width_of_hyperbolic_range_eV": 0.0, "absorption_of_a_small_sphere_in_water_um2_per_um3": {"400 to 700 nm": 15, "700 to 1350 nm": 4.5}, "mean_interband_ε2_from_800_to_2500_nm": 37}, "structure": {"cell": {"a": 4.787, "b": 8.03, "c": 4.36}, "sites": [["Fe", "4a", 0.159, 0, 0], ["Fe", "8c", 0.1556, 0.3469, 0.0134], ["N", "4b", 0, 0.8215, 0.25]], "relaxed_in": "r²SCAN", "starting_structure": "a measured one from the Crystallography Open Database"}, "ground_state": {"method": "r²SCAN", "program": "dft", "energy_above_hull_meV_per_atom": 76, "magnetic_order": "antiferromagnetic"}, "notes_on_the_results": {"notes": ["The free electrons' plasma energy is 2.42 eV (2.3 along a, 2.6 along b and 2.2 along c). The plasmon is given for light polarised along b, where the crystal conducts best. That polarisation's ε₁ first rises through zero at 0.37 eV, but with an ε₂ of 62 that is too damped to count as a plasmon. The lowest zero that is sharp, or has little loss, is the plasmon at 12.72 eV.", "For light polarised along b, the ε₂ of the transitions between bands is already over 1 at 0.3 eV, the lowest energy that is looked at, so no onset is given. A clear window, in which it stays under 1 just above the plasmon, is looked for only where the plasmon lies under 5 eV.", "At 633 nm, by axis, ε is −0.54 + 22i along a, 6.2 + 24i along b and −1.0 + 28i along c. Depending on the polarisation, it reflects 56% along a, 53% along b and 60% along c, a contrast of 7 points.", "The absorption of a small sphere of it in water has no strong, clear peak between 0.5 and 5 eV, but rises to 64 μm² per μm³ by 5 eV. The sphere's plasmon needs ε₁ near −3.5 and a small ε₂.", "From 1.90 eV to 2.92 eV, ε₁ is negative for one polarisation and positive for another, and that is the widest of several such stretches. But to count as hyperbolic it has to be larger in size than ε₂ in both, and no such range is 0.05 eV wide. Within that stretch it comes nearest at 2.60 eV, where ε is −2.1 + 14i along a, 2.3 + 18i along b and −2.8 + 16i along c.", "The remaining notes are on the crystal's structure and ground state.", "The crystal's relaxation began in space group P6_322 with 8 atoms in the primitive cell, and didn't keep that symmetry.", "Against the structure on which the magnetic orders were first compared, the lowest one's relaxation strains the crystal by up to 2.3% and shifts atoms by up to 0.10 Å."]}, "run_times": {"this_property": ["r²SCAN single point with independent-particle optics (16 atoms, 540 k-points, 117 empty bands, spin-polarised): 3.0 h on 16 vCPUs (Intel Xeon)."]}}